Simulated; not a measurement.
{"molecule": "Rh(PH3)", "what": "How (phosphine)rhodium ionises, takes up an electron and breaks into ions, in the gas", "formula": "H3PRh", "ligands": {"PH3": "phosphine"}, "about": "Each species is calculated as one molecule in vacuum, in its lowest form found. Molecules are chosen to fill series, and some have never been made.", "series": ["The ions of M(PH3), in the gas", "The ions of RhL (L neutral), in the gas", "Ions by the loss of PH3 from M(PH3), in the gas", "Ions by the loss of L from RhL (L neutral), in the gas"], "method": {"program": "PySCF 2.15.1, with density fitting. Our own code converges most of its orbitals, by direct minimisation, moves the atoms, and does some of its sums in a faster order.", "structures": "Relaxed in ωB97X-D3(BJ) and def2-TZVP (def2-SVP on C and H past 12 atoms), with core potentials beyond Kr, and with diffuse s and p functions for an anion. Differences of its forces gave the harmonic vibrations. Hirshfeld's charges and spins rest on spherical, spin-restricted Hartree–Fock atoms in their ground configurations, with fractional fillings.", "search": "A neutral's shapes, conformers and spins were searched with the learned potential OrbMol-v2, and then with DFT. Each ion was relaxed in its likely spins, first in def2-SVP, from the neutral's structure, from forms that the potential proposed and, with up to 8 atoms, from stretched and bent ones. It's the lowest form that any start reached, even if its bonds changed. Other isomers weren't searched for, and may lie lower.", "energies": "Differences of single points on those structures, with all electrons and scalar relativity (X2C), in x2c-TZVPPall with diffuse s, p and d functions (on H, x2c-TZVPall with a diffuse s). Each electronic state is the lowest found in ωB97X-D3(BJ), and the other methods start from it. Open shells are unrestricted, and so is a singlet where that was found to lower it. The main method is ωB97M-V, whose VV10 term is added after convergence, and B2GP-PLYP is a double hybrid. Each species has the spin that is lowest in ωB97M-V, unless all three other functionals put another lower. PBE0, and r²SCAN more so, tend to spread a hole or an extra electron too widely, which makes such ions too stable. An anion counts only if it holds its electron, in ωB97M-V and at its own structure, since the energy of one that doesn't depends on the basis.", "CCSD(T)": "On BHandHLYP's determinant of the same state, in x2c-QZVPPall with diffuse s to f functions (on H, x2c-TZVPPall with diffuse s and p). The empty orbitals are cut to the natural ones with fillings over about 10⁻⁴, and MP2 adds the rest. The valence is correlated, with the outer core of groups 1 to 12 and the filled d shell of groups 13 and 14. It isn't extrapolated to a complete basis.", "shared_terms": "Every method's value includes the same spin–orbit shift, from two-component X2C with Boettger's screening, in a split-valence basis, with 30% exact and 70% non-collinear Slater exchange, whose spin part is scaled where a transition metal's spin would otherwise change. In tests that scaling itself lowered a state by up to 0.14 eV (2% of an ionisation energy), and which states had it isn't recorded. The shift can also miss much of a degenerate level's lowering, which matters most in small radicals of heavy metals. Adiabatic values and thresholds are for 0 K, with the same unscaled zero-point energies. Vertical ones have none. An affinity is positive where the anion lies below the neutral.", "neutrals_whose_search_was_refined_in_PBE0-D3(BJ)_in_dft": ["PH3"]}, "checks_against_measurements": ["On 24 measured vertical ionisation energies of transition metals' compounds (d⁰ and d¹⁰ halides and oxides, metallocenes and two carbonyls), ωB97M-V is off by a mean of 0.22 eV (2.3%), which passes the limit of 5% that was set beforehand, as do its trends. It had no case like this one, so this counts as unchecked.", "On 23 measured adiabatic ionisation energies of transition metals' compounds (small oxides, carbonyls, Cp compounds and three monofluorides), ωB97M-V is off by a mean of 0.22 eV (2.9%), which passes the limit of 5% that was set beforehand, as do its trends. It had no case like this one, so this counts as unchecked.", "On 36 measured adiabatic electron affinities of transition metals' compounds (mostly oxides and carbonyls, with only two halides), ωB97M-V is off by a mean of 0.20 eV (9.8%), which passes the limit of 12% that was set beforehand, as do its trends. It had no case like this one, so this counts as unchecked.", "On 14 measured vertical detachment energies (two thirds of them of metal halides' closed-shell anions), ωB97M-V is off by a mean of 0.13 eV (2.7%), but that is too few to judge. It gave no value for 1 more. Its mean signed error is -2.0%, and its largest is 0.22 eV. Its differences between related molecules are 17% off, and 5 of the 5 that are clearly not zero have the right sign. The other methods' mean errors are PBE0-D3(BJ) 11.1% on 14, r²SCAN-D4 15.0% on 14, B2GP-PLYP-D3(BJ) 5.4% on 14, CCSD(T) 1.2% on 14.", "On 16 measured thresholds of dissociative ionisation (of halomethanes, three hydrides and three carbonyls), ωB97M-V is off by a mean of 0.25 eV (2.1%), which passes the limit of 3% that was set beforehand, as do its trends. It had no case like this one, so this counts as unchecked.", "Vertical affinities and the other thresholds have no check of their own."], "check_of_the_search": "120 of these molecules, of up to 25 atoms, were drawn at random and calculated again from other starts, with twice the search. Of 63 main-group ones, 59 kept their ionisation energies and adiabatic affinity within 0.05 eV (about 0.5% of an ionisation energy), and in 1 a value changed by over 0.2 eV or only one search found the ion. Of 57 with a transition metal, 54 kept their ionisation energies and adiabatic affinity within 0.05 eV (about 0.5% of an ionisation energy), and in none a value changed by over 0.2 eV or only one search found the ion.", "check_in_a_second_code": "Psi4 1.11 repeated ωB97M-V's single points for 56 small molecules drawn at random, from its own first guess and with no search for the electronic state. Of 99 adiabatic ionisation energies and affinities, 88 agree within 0.02 eV (about 0.2% of an ionisation energy, or 1% of an affinity), and 9 differ by over 0.1 eV. In 8 of those Psi4's total energies are the higher, as they would be if it stopped in a higher state. The median difference is 0.3 meV. ", "doubts": ["One determinant may give only part of the spin–orbit lowering of the free Rh, so thresholds that produce it may be too high.", "One determinant may give only part of the spin–orbit lowering of the free Rh⁺, so thresholds that produce it may be too high.", "One determinant may give only part of the spin–orbit lowering of the free Rh⁻, so thresholds that produce it may be too high.", "Some of these results are doubtful; see the notes after them."], "ionisation": {"vertical_ionisation_energy": {"eV": {"ωB97M-V": 7.03, "PBE0-D3(BJ)": 6.96, "r²SCAN-D4": 7.0, "B2GP-PLYP-D3(BJ)": 7.15, "CCSD(T)": 7.1}, "agreement": "They agree on its sign, and span 0.19 eV (3% of ωB97M-V's).", "of_which_eV": {"spin–orbit": 0.01}}, "adiabatic_ionisation_energy": {"eV": {"ωB97M-V": 6.81, "PBE0-D3(BJ)": 6.8, "r²SCAN-D4": 6.88, "B2GP-PLYP-D3(BJ)": 6.97, "CCSD(T)": 6.93}, "agreement": "They agree on its sign, and span 0.17 eV (2% of ωB97M-V's).", "of_which_eV": {"zero-point": 0.01, "spin–orbit": 0.01}}, "the_ion's_relaxation_from_the_neutral's_structure_in_ωB97M-V_eV": -0.22, "the_orbital_that_is_emptied_in_ωB97M-V": {"percent_on": {"Rh 4d": 63, "Rh 5s": 22, "P 3p": 12}, "rms_radius_Å": 1.5, "without_that_electron_it_is_a": "triplet"}}, "attachment": {"vertical_electron_affinity": {"eV": {"ωB97M-V": 0.07, "PBE0-D3(BJ)": 0.3, "r²SCAN-D4": 0.43, "B2GP-PLYP-D3(BJ)": 0.26, "CCSD(T)": 0.35}, "agreement": "They agree on its sign, and span 0.36 eV (514% of ωB97M-V's).", "of_which_eV": {"spin–orbit": 0.01}}, "anion's_vertical_detachment_energy": {"eV": {"ωB97M-V": 0.12, "PBE0-D3(BJ)": 0.35, "r²SCAN-D4": 0.49, "CCSD(T)": 0.4}, "of_which_eV": {"spin–orbit": 0.01}}, "the_extra_electron's_orbital_in_the_relaxed_anion_in_ωB97M-V": {"percent_on": {"Rh 5s": 61, "P 3s": 7, "Rh 4d": 6, "P 3p": 4, "beyond the free atoms' filled and partly filled shells": 22}, "rms_radius_Å": 3.1, "without_that_electron_it_is_a": "doublet"}}, "breaking": {"a_threshold_is": "The least energy that an electron has to bring, for two parts at rest in their lowest forms. An ion can appear later than that, since no barrier or rate of breaking is calculated, and attachment happens only at the molecule's resonances, which aren't calculated either. A negative threshold means that the step gives out energy. To break a bond into neutrals or an ion pair, an electron usually has to excite the molecule first, which can take several eV more than the energy given. Only the breaks that are listed were calculated, and another, such as one within a ligand or the loss of H2 or HX, may need less.", "breaks": [{"parts": [{"species": "Rh", "name": "rhodium atom", "spins": {"Rh": "quartet", "Rh⁺": "triplet", "Rh⁻": "triplet"}, "in_ωB97M-V_eV": {"adiabatic ionisation energy": 7.11, "adiabatic electron affinity": 1.0}}, {"species": "PH3", "name": "phosphine", "spins": {"PH3": "singlet", "PH3⁺": "doublet"}, "in_ωB97M-V_eV": {"adiabatic ionisation energy": 9.85}, "notes": ["No form of PH3⁻ was found that holds its electron and lies less than 1 eV above PH3, in ωB97X-D3(BJ) and without zero-point energy."]}], "thresholds": [{"bond dissociation energy at 0 K": "Rh(PH3) → Rh + PH3", "eV": {"ωB97M-V": 1.9, "PBE0-D3(BJ)": 1.81, "r²SCAN-D4": 1.9, "B2GP-PLYP-D3(BJ)": 2.01, "CCSD(T)": 1.84}, "agreement": "They agree on its sign, and span 0.20 eV (11% of ωB97M-V's).", "of_which_eV": {"zero-point": -0.08, "spin–orbit": 0.0}}, {"dissociative ionisation": "e⁻ + Rh(PH3) → Rh⁺ + PH3 + 2 e⁻", "eV": {"ωB97M-V": 9.01, "PBE0-D3(BJ)": 9.33, "r²SCAN-D4": 9.6, "B2GP-PLYP-D3(BJ)": 9.41, "CCSD(T)": 9.27}, "agreement": "They agree on its sign, and span 0.59 eV (7% of ωB97M-V's).", "of_which_eV": {"zero-point": -0.08, "spin–orbit": 0.0}}, {"dissociative ionisation": "e⁻ + Rh(PH3) → Rh + PH3⁺ + 2 e⁻", "eV": {"ωB97M-V": 11.75, "PBE0-D3(BJ)": 11.53, "r²SCAN-D4": 11.57, "B2GP-PLYP-D3(BJ)": 11.69, "CCSD(T)": 11.65}, "agreement": "They agree on its sign, and span 0.22 eV (2% of ωB97M-V's).", "of_which_eV": {"zero-point": -0.1, "spin–orbit": 0.0}}, {"dissociative attachment": "e⁻ + Rh(PH3) → Rh⁻ + PH3", "eV": {"ωB97M-V": 0.9, "PBE0-D3(BJ)": 0.89, "r²SCAN-D4": 0.89, "CCSD(T)": 0.7}, "of_which_eV": {"zero-point": -0.08, "spin–orbit": -0.01}}, {"ion pair": "e⁻ + Rh(PH3) → Rh⁻ + PH3⁺ + e⁻", "eV": {"ωB97M-V": 10.75, "PBE0-D3(BJ)": 10.61, "r²SCAN-D4": 10.56, "B2GP-PLYP-D3(BJ)": 10.72, "CCSD(T)": 10.51}, "agreement": "They agree on its sign, and span 0.24 eV (2% of ωB97M-V's).", "of_which_eV": {"zero-point": -0.1, "spin–orbit": -0.01}}]}], "notes": ["In ωB97M-V the lowest dissociative ionisation here is e⁻ + Rh(PH3) → Rh⁺ + PH3 + 2 e⁻, at 9.01 eV. It's the lowest in the other methods too."]}, "structures": [{"species": "Rh(PH3)", "spin": "doublet", "⟨S²⟩_in_ωB97M-V": 0.75, "spins_relaxed": ["doublet", "quartet"], "starts_relaxed": {"by the learned potential": 38, "by DFT": 10}, "in_ωB97X-D3(BJ)": {"parts": [{"part": "Rh", "count": 1, "Hirshfeld_charge_e": -0.02, "Hirshfeld_spin": 1.01}, {"part": "PH3", "count": 1, "distances_Å": {"Rh–P": 2.145}, "Hirshfeld_charge_e": 0.02, "Hirshfeld_spin": -0.01}], "zero_point_energy_eV": 0.747, "harmonic_wavenumbers_cm⁻¹": "407 469 469 1047 1157 1157 2444 2444 2460", "atoms_Å": "Rh 0.000 0.000 0.000; P 0.568 1.904 -0.809; H 1.920 2.314 -0.833; H 0.063 3.106 -0.264; H 0.295 2.233 -2.156"}}, {"species": "Rh(PH3)⁺", "spin": "triplet", "⟨S²⟩_in_ωB97M-V": 2.0, "spins_relaxed": ["singlet", "triplet"], "electronic_energies_of_other_low_spins_over_this_one_eV": {"singlet": {"ωB97M-V": 0.26, "PBE0-D3(BJ)": 0.29, "r²SCAN-D4": 0.34, "B2GP-PLYP-D3(BJ)": 0.33, "note": "This is a mixture of spins (⟨S²⟩ is 0.87 in ωB97M-V), so the pure singlet's gap may differ much. It's probably about twice as large."}}, "starts_relaxed": {"by the learned potential": 24, "by DFT": 6}, "in_ωB97X-D3(BJ)": {"parts": [{"part": "Rh", "count": 1, "Hirshfeld_charge_e": 0.61, "Hirshfeld_spin": 1.92}, {"part": "PH3", "count": 1, "distances_Å": {"Rh–P": 2.297}, "Hirshfeld_charge_e": 0.39, "Hirshfeld_spin": 0.08}], "zero_point_energy_eV": 0.754, "harmonic_wavenumbers_cm⁻¹": "312 474 476 1017 1126 1127 2530 2547 2547", "atoms_Å": "Rh 0.000 0.000 0.000; P 0.603 2.042 -0.863; H 1.970 2.354 -0.822; H 0.030 3.164 -0.248; H 0.294 2.259 -2.213"}}, {"species": "Rh(PH3)⁻", "spin": "triplet", "⟨S²⟩_in_ωB97M-V": 2.01, "spins_relaxed": ["singlet", "triplet"], "electronic_energies_of_other_low_spins_over_this_one_eV": {"singlet": {"ωB97M-V": 0.04, "PBE0-D3(BJ)": 0.06, "r²SCAN-D4": -0.13, "B2GP-PLYP-D3(BJ)": 0.07, "note": "This is a mixture of spins (⟨S²⟩ is 1.01 in ωB97M-V), so the pure singlet's gap may differ much. It's probably about twice as large."}}, "starts_relaxed": {"by the learned potential": 20, "by DFT": 6}, "in_ωB97X-D3(BJ)": {"parts": [{"part": "Rh", "count": 1, "Hirshfeld_charge_e": -0.78, "Hirshfeld_spin": 1.95}, {"part": "PH3", "count": 1, "distances_Å": {"Rh–P": 2.134}, "Hirshfeld_charge_e": -0.22, "Hirshfeld_spin": 0.05}], "zero_point_energy_eV": 0.713, "harmonic_wavenumbers_cm⁻¹": "380 382 414 1048 1152 1153 2313 2314 2342", "atoms_Å": "Rh 0.000 0.000 0.000; P 0.568 1.899 -0.791; H 1.918 2.362 -0.839; H 0.093 3.144 -0.276; H 0.320 2.291 -2.142"}}], "notes_on_the_results": {"doubts": ["The methods disagree on the spin of Rh(PH3)⁻: the singlet is lower in r²SCAN-D4, by up to 0.13 eV. The relaxed Rh(PH3)⁻ is taken as the triplet in every method.", "The doublet of Rh lies too close to its quartet to be sure of its spin.", "Rh(PH3)⁻ holds its electron so weakly that more diffuse functions might bind it markedly more."]}, "run_times": ["search over shapes, conformers and spins, with the learned potential OrbMol-v2 (5 atoms): 16 s on 4 vCPUs (AMD EPYC).", "ωB97X-D3(BJ) relaxations of a neutral species, with its vibrations, and its single points in four functionals and with spin–orbit coupling, and its ions at that structure, its Hartree–Fock orbitals and its dipole in small fields, in PySCF, 3 runs (1 to 5 atoms): 26 to 463 s each on 4 vCPUs (AMD EPYC).", "CCSD(T) in a quadruple-zeta basis, in PySCF, 3 runs (5 atoms): 100 to 266 s each on 8 vCPUs (AMD EPYC, Intel Xeon).", "search over the ions' shapes, conformers and spins, with the learned potential OrbMol-v2, 2 runs (4 to 5 atoms): 14 to 23 s each on 4 vCPUs (AMD EPYC).", "ωB97X-D3(BJ) relaxations of a cation, with its vibrations, and its single points in four functionals and with spin–orbit coupling, in PySCF, 3 runs (1 to 5 atoms): 25 to 297 s each on 4 vCPUs (AMD EPYC).", "ωB97X-D3(BJ) relaxations of an anion, with its vibrations, and its single points in four functionals and with spin–orbit coupling, in PySCF, 2 runs (1 to 5 atoms): 69 to 474 s each on 4 vCPUs (AMD EPYC).", "CCSD(T) in a quadruple-zeta basis, in PySCF, 5 runs (1 to 4 atoms): 8 to 63 s each on 4 vCPUs (AMD EPYC).", "ωB97X-D3(BJ) relaxations of an anion, in PySCF (4 atoms): 18 s on 4 vCPUs (AMD EPYC)."]}